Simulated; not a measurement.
{"formula": "C8H14Cu2N6O5", "space_group": "C2/c", "property": "orbital make-up of the electronic states", "method": {"name": "r²SCAN+rVV10, with Löwdin's projections of the states", "program": "our DFT code", "known_error": "In our tests on 61 crystals, our DFT code and VASP agreed within 0.05 eV on a centre and 1 point on a share nine times in ten, but another choice of orbitals often changes a share by 10 to 60% of itself, and typically moves a centre by 0.1 eV, or by 0.3 for an early metal's d and 0.7 for a metal's p."}, "notes": ["Our DFT code projects the states on free atoms' orbitals, made orthogonal by Löwdin's method, and our own script averages over energy, so counts and shares are approximate.", "A shell's centre is the mean energy of the middle 80% of its filled states, over all its element's atoms, and its marks are the means around their 10% and 90% points. Its count includes its share of the bonds, so a formally empty shell has one too.", "What a shell has below the lowest energy that is counted, as in the 2s bands of N, O and F, is left out, so its count can be short.", "Energies are from the valence-band top, and states are counted down to −12 eV. A shell may have gaps between its marks, so its centre is a mean and needn't be a level. Weight in a distant band can pull a mark far out, and the centre too.", "The shares of the highest filled and the lowest empty state are means over any states that are degenerate with them. Those within 0.3 eV can differ, since a flatter band nearby can outweigh that state.", "The rest of the states lies in shells that aren't named, such as most elements' outer s, or in no orbital, as between the atoms. Most metals' empty p shells aren't projected on, so their neighbours' counts and shares take in part of that weight.", "The remaining notes are on the crystal's structure and ground state.", "r²SCAN binds monovalent Cu in oxides too weakly against divalent Cu and the metal, by about 0.1 eV for each Cu atom in our test against measurement. So it makes Cu₂O unstable against CuO and Cu, though the real one is stable.", "Without a U, the gap in r²SCAN+rVV10 of a compound with moments on an open d shell can be several times too narrow.", "r²SCAN+rVV10 can choose the wrong magnetic order, or give one to a crystal that really has none."], "structure": {"cell": {"a": 12.894, "b": 6.255, "c": 16.031, "beta": 107.61}, "sites": [["Cu", "8f", 0.0522, 0.2342, 0.0154], ["C", "8f", 0.1077, 0.4054, 0.1888], ["C", "8f", 0.1845, 0.1937, 0.5769], ["C", "8f", 0.2141, 0.3215, 0.1781], ["C", "8f", 0.2271, 0.2295, 0.9514], ["O", "4e", 0, 0.9338, 0.25], ["O", "8f", 0.1239, 0.2241, 0.9167], ["O", "8f", 0.219, 0.2855, 0.399], ["N", "8f", 0.0164, 0.2891, 0.1273], ["N", "8f", 0.0888, 0.164, 0.5572], ["N", "8f", 0.1971, 0.2961, 0.0854], ["H", "8f", 0.0067, 0.144, 0.1533], ["H", "8f", 0.0415, 0.1566, 0.7979], ["H", "8f", 0.0554, 0.3683, 0.3839], ["H", "8f", 0.0979, 0.4256, 0.6716], ["H", "8f", 0.1075, 0.3849, 0.2564], ["H", "8f", 0.2175, 0.0721, 0.7921], ["H", "8f", 0.2333, 0.1651, 0.2098]], "relaxed_in": "r²SCAN+rVV10", "starting_structure": "a measured one from the Crystallography Open Database"}, "values": {"filled_shells": {"Cu 3d": {"electrons_per_atom": 9.3, "centre_eV": -2.24, "lower_mark_eV": -4.5, "upper_mark_eV": -0.7}, "C 2p": {"electrons_per_atom": 2.3, "centre_eV": -5.77, "lower_mark_eV": -8.8, "upper_mark_eV": -2.9}, "O 2p": {"electrons_per_atom": 4.7, "centre_eV": -4.53, "lower_mark_eV": -8.0, "upper_mark_eV": -1.3}, "N 2p": {"electrons_per_atom": 3.9, "centre_eV": -4.63, "lower_mark_eV": -8.5, "upper_mark_eV": -0.9}, "H 1s": {"electrons_per_atom": 0.6, "centre_eV": -6.24, "lower_mark_eV": -9.7, "upper_mark_eV": -2.9}}, "shares_within_0.3_eV_of_the_valence_band_top_percent": {"N 2p": 37, "Cu 3d": 34, "O 2p": 15, "C 2p": 4, "H 1s": 2, "the rest": 9}, "shares_within_0.3_eV_of_the_conduction_band_bottom_percent": {"Cu 3d": 54, "N 2p": 23, "O 2p": 9, "C 2p": 3, "H 1s": 1, "the rest": 9}, "shares_of_the_highest_filled_state_percent": {"N 2p": 38, "Cu 3d": 33, "O 2p": 15, "C 2p": 4, "H 1s": 2, "the rest": 8}, "shares_of_the_lowest_empty_state_percent": {"Cu 3d": 54, "N 2p": 22, "O 2p": 10, "C 2p": 3, "H 1s": 1, "the rest": 9}}, "ground_state": {"method": "r²SCAN+rVV10", "program": "our DFT code", "energy_above_hull_meV_per_atom": 168, "magnetic_order": "antiferromagnetic"}, "notes_on_the_results": {"notes": ["The remaining notes are on the crystal's structure and ground state.", "Its volume ends 10% smaller and its cell's b ends 9% shorter than in the measured structure from which it began. The calculation leaves out thermal and zero-point expansion."]}, "run_times": {"this_property": ["Our DFT code, r²SCAN+rVV10 single point with density of states (140 atoms, 36 k-points, 180-point k-mesh for the density of states, spin-polarised): 34 min on 16 vCPUs (Intel Xeon)."]}}